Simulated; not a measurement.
{"formula": "LiAg2Br2Cl", "space_group": "Cmc2_1", "property": "refractive index and optical absorption", "method": {"name": "r²SCAN+rVV10 by independent particles, moved to HSE06's gap, without excitons, local fields, phonons or spin–orbit coupling", "program": "dft", "known_error": "In our tests on 54 crystals with direct gaps over 1.2 eV, it missed the refractive index measured below the gap by 3% on average, while Abbe numbers were about a quarter too high, and absorption near the edge was often only half the measured."}, "notes": ["The onsets share the error of HSE06's gap. In our tests on 80 compounds of Cu or Ag, HSE06 missed the measured gap by 0.35 eV on average, and was usually too narrow.", "The remaining notes are on the crystal's structure and ground state.", "r²SCAN+rVV10 puts Cu's and Ag's filled d levels too high, so such a compound's gap is typically 1 to 2 eV too narrow, and can close."], "structure": {"cell": {"a": 12.759, "b": 7.376, "c": 6.665}, "sites": [["Li", "4a", 0, 0.1474, 0], ["Ag", "8b", 0.1568, 0.3259, 0.4715], ["Br", "8b", 0.1563, 0.3211, 0.8798], ["Cl", "4a", 0, 0.1366, 0.3485]], "relaxed_in": "r²SCAN+rVV10", "starting_structure": "a calculated one from the Alexandria database"}, "values": {"refractive_index_at_long_wavelengths": 1.85, "electronic_permittivity": 3.42, "refractive_index_at_589_nm": 1.9, "refractive_index_at_589_nm_by_polarisation": {"along a": 1.89, "along b": 1.9, "along c": 1.9}, "birefringence_at_long_wavelengths": 0.011, "birefringence_at_589_nm": 0.014, "abbe_number": 24, "onset_of_direct_absorption_at_1_per_μm_eV": 3.47, "onset_above_band_gap_eV": 0.05, "onset_of_direct_absorption_at_10_per_μm_eV": 4.97, "direct_absorption_at_589_nm_per_μm": 0, "efficiency_of_an_ideal_solar_cell_0.5_μm_thick_by_direct_absorption_percent": 1.3}, "ground_state": {"method": "r²SCAN+rVV10", "program": "dft", "energy_above_hull_meV_per_atom": 81, "magnetic_order": "none"}, "notes_on_the_results": {"notes": ["Every transition is moved up by 0.99 eV, which makes the least direct gap 3.42 eV, as in HSE06. That is also its band gap.", "The transition across r²SCAN+rVV10's least direct gap, at Γ, is allowed: its Kane energy 2|p|²/m is 2.03 eV, as a mean over polarisations (2.9 along a, 3.2 along b and 0.00 along c). That is summed over the 2 transitions within about 0.03 eV of the lowest.", "Some polarisation reaches 1 per μm at 3.44 eV, and at 3.66 eV all of them do, a spread of 0.22 eV. By axis, it is first reached at 3.44 eV along a, 3.46 eV along b and 3.66 eV along c.", "Up to 10 eV, the mean ε₂, smoothed by 0.1 eV, has peaks of 1.9 at 6.4 eV and 5.3 at 9.5 eV."]}, "run_times": {"this_property": ["HSE06 single point with band energies (12 atoms, 36 k-points, bands at 4 k-points): 12 s on 16 vCPUs (AMD EPYC).", "r²SCAN+rVV10 single point with independent-particle optics (12 atoms, 72 k-points, 36-point k-mesh for the optics, 119 bands, k·p interpolation between the k-points): 94 s on 4 vCPUs (Intel Xeon).", "r²SCAN+rVV10 single point with independent-particle optics (12 atoms, 72 k-points, 1 k-point for the optics, 22 empty bands): 60 s on 4 vCPUs (Intel Xeon).", "Together these used 13 vCPU-minutes."]}}